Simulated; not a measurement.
{"step": "Si3H8* → SiH3SiHSiH3* + H*", "face": "NiSi₂(111)", "about": "Part of a network of reactions for the thermal atomic layer deposition of NiSi2 on itself. The slab was cut from the crystal at rev-vdW-DF2's lattice (a = 5.437 Å), and is 10.9 Å thick, with its lowest 50% of atoms held and Si outermost. In rev-vdW-DF2 it had the lowest surface energy of 18 endings of 9 low-index faces that aren't polar, each in its smallest cell, at chemical potentials midway between those of the film's equilibria with its two neighbouring solids. In rev-vdW-DF2's tests of this slab with Cl, CO and an adatom, a finer k-mesh than the energies' moved an energy of adsorption by up to 0.02 eV (2.5%), a wider cell (where the site was the same) by 0.009 eV (1.1%), and more held layers by 0.01 eV (1.2%), where the percentages are of those energies' mean size.", "method": "Plane-wave PAW DFT in our DFT code. rev-vdW-DF2 made the structures and vibrations, from starts that learned potentials proposed, and r²SCAN+rVV10, optB88-vdW and RPBE are single points on those structures. optB88-vdW is close kin to rev-vdW-DF2, so their agreement shows little, and RPBE has no dispersion, so it binds large fragments too weakly. A star marks what is adsorbed. Each fragment is alone in its cell on a clean face, where a film that grows is crowded and rough. Energies are electronic, with no zero-point energy unless they say so. The slab is Ni36Si72, with its lowest 54 atoms held, in a cell of 1.15 nm² by 30 Å, with a dipole correction. Its k-mesh is 2×2 shifted for structures and 3×3 shifted for energies, which are extrapolated from a Gaussian smearing of 0.2 eV. Each energy had a search for lower electronic states. rev-vdW-DF2's also tested for a magnet, and the other methods have spin only where it found one. Wavenumbers are with the slab held still, so by the reduced mass the stretch of a bond to one of its atoms is too low, by up to about half where that atom is much the lighter. Reactants and products are each at their lowest found, and apart, from runs that aren't among those timed here. For a metal complex that any cycle doses, a whole silane, H2, O2, O3 and N2O, that is only among the forms in which it lands from the gas. Free molecules and solids were relaxed in rev-vdW-DF2 too, in cells and meshes of their own, and each method has one cutoff for them and the slab. Atoms count as bonded within 1.22 times the sum of their covalent radii plus 0.1 Å, and hollows of different stacking aren't told apart.", "search": "The learned potential PET-MAD began 18 scans and 40 guesses with the bonds half made, and refined the lowest, which it also tried at 24 other places. Another learned potential climbed from 32 copies of the lowest tops. DFT tried 4 of the lowest paths, and a lower one may exist. Moves between sites and conformers are taken to be faster than the step. One calculator jumped between all these structures, which is the likely cause of any warning on its trajectory's energy.", "known_errors": ["Against 15 barriers of small molecules on Ru, Rh, Ir and NiAl, derived from measurements (three are those of functionals that match molecular beams, one of them RPBE), the mean absolute error was 0.41 eV (46% of the mean size) in rev-vdW-DF2, 0.50 (55%) in r²SCAN+rVV10, 0.35 (39%) in optB88-vdW and 0.16 (18%) in RPBE. On average rev-vdW-DF2 put the 7 from the gas 0.56 eV (77%) too low, the 5 splittings on the surface 0.29 eV (31%) too low and the 3 recombinations 0.28 eV (22%) too high. In rev-vdW-DF2, 29 differences between them of over 0.2 eV (0.87 on average) were 58% off, and 86% had the right sign. So rev-vdW-DF2 missed our pass mark (0.2 eV and 25%, with differences under 50% off and 85% right in sign). RPBE met it. Trends between faces are barely tested. No measured case had a halogen, a precursor or a large ligand, or was on Mo or a silicide.", "A random 162 steps were searched again on PET-MAD alone, about three times as hard and from another seed. In rev-vdW-DF2 its top was over 0.1 eV lower (about 14% of a typical barrier) in 24, and that much higher in 11. Only 10 of the lower ones were converged saddles that lead to the products, and those were at most 0.5 eV lower.", "As a test of the program alone, VASP made r²SCAN+rVV10 single points on the same structures for 1099 steps of smaller fragments without spin. Its barriers differed from our DFT code's by a mean 0.004 eV (0.6% of their mean size), and by at most 0.03."], "outcome": "The top is a saddle that was converged on DFT's forces, with a negative curvature along its mode. DFT relaxations from its two sides gave the structures before and after it. Those could stop at 0.05 eV/Å, so either may be a shelf and no true minimum.", "top_above_the_reactants_eV": {"rev-vdW-DF2": 0.5, "r²SCAN+rVV10": 0.52, "optB88-vdW": 0.55, "RPBE": 0.6, "range": "0.10 eV, 18% of their mean size (0.05 eV without RPBE)"}, "top_above_the_free_molecule_eV": {"rev-vdW-DF2": -0.03, "r²SCAN+rVV10": 0.01, "optB88-vdW": -0.09, "RPBE": 0.9, "range": "0.99 eV, 384% of their mean size (0.10 eV without RPBE)", "signs": "differ, but only by RPBE's"}, "reaction_energy_eV": {"rev-vdW-DF2": -0.76, "r²SCAN+rVV10": -0.99, "optB88-vdW": -0.74, "RPBE": -0.73, "range": "0.26 eV, 32% of their mean size (0.25 eV without RPBE)", "signs": "agree"}, "rates": {"about": "By transition-state theory, at kT/h over the highest in free energy of the top and the two sides, with no tunnelling, diffusion or count of equivalent paths. Where two fragments meet, a constant is per site, and is to be multiplied by both coverages. The adsorbate's atoms vibrate harmonically on a rigid slab, with imaginary modes and those under 50 cm⁻¹ raised to that, which understates the entropy of what is loosely bound.", "°C": [200, 300, 400], "forward": {"rev-vdW-DF2_zero_point_change_to_the_top_eV": -0.1, "rev-vdW-DF2_prefactor_over_the_top_at_300_°C_per_s": "1.5e+12", "log10_rate_constant_per_s": {"rev-vdW-DF2": [7.9, 8.7, 9.3], "r²SCAN+rVV10": [7.7, 8.5, 9.1], "optB88-vdW": [7.4, 8.3, 8.9], "RPBE": [6.8, 7.8, 8.5], "range": [1.1, 0.9, 0.8], "range_without_RPBE": [0.5, 0.4, 0.4]}}, "backward": {"rev-vdW-DF2_zero_point_change_to_the_top_eV": -0.09, "rev-vdW-DF2_prefactor_over_the_top_at_300_°C_per_s": "3.9e+12", "log10_rate_constant_per_s": {"rev-vdW-DF2": [0.0, 2.2, 3.8], "r²SCAN+rVV10": [-2.6, 0.1, 2.0], "optB88-vdW": [-0.3, 2.0, 3.6], "RPBE": [-0.8, 1.6, 3.3], "range": [2.6, 2.1, 1.8], "range_without_RPBE": [2.6, 2.1, 1.8]}}, "from_the_gas": {"about": "Of an ideal gas that is trapped at every collision, and then either leaves or takes this step, on 15 sites a nm².", "collisions_per_site_and_s_at_10_Pa": [8400.0, 7600.0, 7000.0], "log10_chance_per_collision": {"rev-vdW-DF2": [-3.5, -3.5, -3.5], "r²SCAN+rVV10": [-4.0, -3.9, -3.9], "optB88-vdW": [-2.9, -3.0, -3.1], "RPBE": [-13.4, -11.7, -10.5], "range": [10.5, 8.7, 7.4], "range_without_RPBE": [1.1, 0.9, 0.8]}}}, "in_rev-vdW-DF2": {"apart": {"Si3H8*": "no bond to the slab", "H*": "H to 1 Si", "SiH3SiHSiH3*": "Si to 1 Si"}, "along_the_path": {"before": {"eV_against_the_top_on_the_structures_mesh": -0.52, "parting_Si5–H7_Å": 1.5, "bonded": "no bond to the slab"}, "top": {"eV_against_the_top_on_the_structures_mesh": 0.0, "parting_Si5–H7_Å": 1.73, "bonded": "Si to 1 Si; H to 1 Si"}, "after": {"eV_against_the_top_on_the_structures_mesh": -1.27, "parting_Si5–H7_Å": 3.77, "bonded": "Si to 1 Si; H to 1 Si"}}, "at_the_top": {"bonds_to_the_slab_Å": {"Si5–Si(s)": [2.74], "H7–Si(s)": [1.79]}, "own_bonds_Å": {"Si1–H2": 1.5, "Si1–H3": 1.5, "Si1–H4": 1.5, "Si1–Si5": 2.35, "Si5–H6": 1.52, "Si5–H7": 1.73, "Si5–Si8": 2.37, "Si8–H9": 1.5, "Si8–H10": 1.5, "Si8–H11": 1.5}, "bader_charge_e": -0.26, "bader_charges_e": {"Si1": 1.93, "Si5": 0.89, "Si8": 1.9}, "work_function_eV": {"clean": 4.74, "with_it": 4.89}, "largest_move_of_a_slab_atom_Å": 0.16, "wavenumbers_cm-1": "497i 45 47 61 87 101 125 147 175 212 373 407 413 466 497 512 571 655 713 814 839 890 900 905 908 1144 1997 2104 2118 2121 2129 2130 2143", "structure_Å": "Si1 0.00 0.00 3.34; H2 1.19 0.66 2.72; H3 0.05 -1.46 3.00; H4 0.09 0.15 4.82; Si5 -1.98 0.98 2.54; H6 -3.10 0.52 3.46; H7 -2.57 -0.21 1.43; Si8 -1.98 3.26 3.15; H9 -3.34 3.86 2.95; H10 -1.62 3.40 4.60; H11 -0.99 4.05 2.34; Si(s) -1.02 1.76 0.10; Si(s) -2.84 -1.35 0.08"}}, "notes": ["Si3H8* is taken as it lands from the gas, with no full bond from its Si to the slab. A form with one may be much lower, and may be the one in which it lands on another face.", "In RPBE the reactant lies above the free molecule at this structure, so that method's rates here mean little."], "run_times": ["a search for a fragment's poses with the learned potential PET-MAD (119 atoms): 942 s on 16 vCPUs (AMD EPYC).", "a search for a step's saddles with the learned potential PET-MAD (119 atoms): 1,739 s on 16 vCPUs (AMD EPYC).", "rev-vdW-DF2 search for a saddle and its ends in our DFT code, with the learned potential PET-MAD choosing the steps, 2 runs (119 atoms): 792 to 1,344 s each on 16 vCPUs (AMD EPYC).", "rev-vdW-DF2 relaxation of a slab in our DFT code (108 atoms): 33 s on 16 vCPUs (AMD EPYC).", "rev-vdW-DF2 single point on a slab in our DFT code, with a search for lower electronic states, 3 runs (108 to 119 atoms): 26 to 462 s each on 16 vCPUs (AMD EPYC).", "r²SCAN+rVV10 single point on a slab in our DFT code, with a search for lower electronic states, 2 runs (108 to 119 atoms): 154 to 236 s each on 16 vCPUs (AMD EPYC).", "optB88-vdW single point on a slab in our DFT code, with a search for lower electronic states, 2 runs (108 to 119 atoms): 47 to 52 s each on 16 vCPUs (AMD EPYC).", "RPBE single point on a slab in our DFT code, with a search for lower electronic states, 2 runs (108 to 119 atoms): 34 to 54 s each on 16 vCPUs (AMD EPYC).", "searches for saddles and their ends with a learned potential, and not DFT (119 atoms): 21 s on one shared H100.", "rev-vdW-DF2 force constants of an adsorbate by finite differences in our DFT code, 2 runs (119 atoms): 430 to 478 s each on 16 vCPUs (AMD EPYC)."]}